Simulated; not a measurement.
{"film": "fluorosilicate glass (SiOF) with 7% F", "guest": "Bi", "charge": "0", "method": "Plane-wave PAW DFT in our DFT code, at Γ, in fixed periodic cells with one added atom of the guest. Many starts were proposed by a learned potential, and r²SCAN found every structure here, with a cutoff of 330 eV, coarse grids and a held total spin. Energies are single points at those structures, with a free spin and the program's search for lower electronic states, in r²SCAN, r²SCAN+rVV10 and PBEsol at 570 eV, and in HSE06 and DD-PBE0 at 510 eV. (The cutoffs are smooth, and the program's warnings quote their upper ends, 10% higher.) Another method may prefer another site, spin or path than r²SCAN's. DD-PBE0 is PBE0 with 1/ε∞ of exact exchange, here 0.48. A full shell with a wide gap was tested for a magnetic state only in r²SCAN. There is no spin–orbit coupling, and no thermal or zero-point term. A cell's highest filled and lowest empty Kohn–Sham levels are given where they lie at the guest, shifted for its images, which can put them outside the gap.", "cells": "The film is modelled by 5 periodic cells, with no surface, which were chosen from 12 for a low energy and a wide gap. Each was built from chosen groups, with no dangling bond, by Wooten, Winer and Weaire's bond switching on our own rough springs, at a chosen 2.1 g/cm³, so its chemistry is assumed, and a deposited film has more defects. The learned potential PET-MAD-S 1.6 then relaxed each, with or without a brief anneal, and kept whichever of 50 or more local disturbances lowered it, and r²SCAN+rVV10 relaxed it to zero stress. This record uses 3 of them.", "check_against_measurements": "This film and charge haven't been checked. In the method's main check, which it missed, singly charged ions' barriers in SiO₂ and As₂Se₃ were about a quarter too low. Six looser comparisons were from 56% too low to 31% too high, and four disputed or doubtful measurements were missed by factors of 2 to 9.", "known_errors": "Cells' barriers scatter by a median 21% of their mean. A missed chain leaves a barrier too high, and a missed site too low. Searched twice as hard from another seed, 11 barriers under 2.8 eV moved by a mean of 7% (37% at worst). Higher ones are usually too high: 11 moved by a mean of 12% (39% at worst), mostly downwards. The RPA, at r²SCAN's structures, differed from 113 full shells' barriers by a mean of 4%, and VASP's r²SCAN from 14 barriers by 1%. In cells four times as large, 9 barriers at charge +1 moved by a mean of 1.4%, and 3 other saddles weren't found again. Real films have rarer and deeper traps, and other defects, than a few small cells do.", "film_alone": {"atoms_in_a_cell": {"Si": 36, "F": 8, "O": 68}, "density_g_per_cm3": 2.2, "r²SCAN_permittivity_at_Γ_as_a_median_of_three_cells": {"static": 3.58, "optical": 2.07}, "gap_at_Γ_eV": {"r²SCAN": 6.57, "r²SCAN+rVV10": 6.45, "PBEsol": 5.86, "HSE06": 7.68, "DD-PBE0": 10.86}}, "definitions": "A cell's barrier is the highest top on the lowest chain of hops found that takes the guest from its lowest site to a site at least 10 Å away, and counts from the lowest site. The search, in r²SCAN, pulled the guest from the low sites in many directions, ran elastic bands between some of them, converged the saddles that mattered, and relaxed to both sides of each. The other methods were run only at the first site and r²SCAN's one or two highest tops, so they can miss their own highest. It's that atom's own barrier, with no field and no other defect. The charge is the whole cell's, and the barrier has no correction for its images. The film's strain energy is that of its atoms as they stand, with the guest taken away, over the untouched film. Its lasting change compares the last site with the first, each emptied and relaxed. Two of the film's atoms count as bonded up to 0.33 Å over their covalent radii's sum, unless both are Si, Ge, B or P and they share two or more N, O or C neighbours. A bond is listed as broken or made only if their distance also changes by over 0.5 Å, and a metal's contacts with metals, Si or Ge aren't listed.", "this_charge's_mean_energy_over_the_stablest_at_mid-gap_eV": {"r²SCAN": 0.0, "HSE06": 0.19}, "mean_barrier_eV": {"r²SCAN": 2.01, "r²SCAN+rVV10": 1.96, "PBEsol": 1.7, "HSE06": 2.09, "DD-PBE0": 2.18}, "methods_spread_percent_of_r²SCAN's": 24, "methods_agree_on_the_cells'_order": true, "rates": {"about": "log₁₀ of the rate a second of such a move, from each method's mean barrier, with an assumed prefactor of 10¹³ a second, no field, and the film and the charge unchanged. An error of 0.2 eV is 1.5 powers of ten at 400 °C.", "100 °C": {"r²SCAN": -14.1, "r²SCAN+rVV10": -13.5, "PBEsol": -10.0, "HSE06": -15.2, "DD-PBE0": -16.4, "r²SCAN's_slowest_and_fastest_cells": [-18.8, -10.1]}, "400 °C": {"r²SCAN": -2.0, "r²SCAN+rVV10": -1.7, "PBEsol": 0.3, "HSE06": -2.6, "DD-PBE0": -3.3, "r²SCAN's_slowest_and_fastest_cells": [-4.6, 0.2]}}, "by_cell": {"cell 1": {"search": "176 pulls and 3 bands met 20 sites and 6 converged saddles, in 4,179 force calls, until nothing was left to try.", "barrier_eV": {"r²SCAN": 1.97, "r²SCAN+rVV10": 1.92, "PBEsol": 1.66, "HSE06": 2.06, "DD-PBE0": 2.11}, "r²SCAN": {"lowest_site": {"film's_bonds_changed": "none", "neighbours_Å": "none (the nearest is F at 3.11)", "guest's_Bader_charge_e": 0.15, "cell's_moment_μB": 3.0, "guest's_Hirshfeld_moment_μB": 2.44, "highest_filled_level": {"over_the_film's_valence_edge_eV": 3.64, "share_on_the_guest": 0.73}, "lowest_empty_level": {"over_the_film's_valence_edge_eV": 5.81, "share_on_the_guest": 0.7}, "film's_strain_energy_eV": 0.06, "atoms_within_3.6_Å_of_the_guest_xyz": "F -0.75 2.59 -1.56; O -3.11 -0.05 1.36; O 2.65 1.15 -1.85; O -1.71 -2.23 1.98; O -1.23 -3.05 -1.02"}, "highest_top": {"distance_from_the_lowest_site_Å": 5.4, "film's_bonds_changed_since_then": "none", "neighbours_Å": "none (the nearest is O at 2.77)", "guest's_Bader_charge_e": 0.19, "cell's_moment_μB": 3.0, "guest's_Hirshfeld_moment_μB": 2.23, "highest_filled_level": {"over_the_film's_valence_edge_eV": 4.11, "share_on_the_guest": 0.64}, "lowest_empty_level": {"over_the_film's_valence_edge_eV": 5.71, "share_on_the_guest": 0.66}, "film's_strain_energy_eV": 1.21, "atoms_within_3.6_Å_of_the_guest_xyz": "O 1.21 1.12 2.23; F 1.24 -1.32 -2.33; O -2.74 -0.78 0.94; F 2.32 0.94 -1.67; O -1.17 1.39 -2.80; O -1.39 -1.27 -2.88; O -1.45 -3.09 0.52; O -3.16 0.17 -1.51; Si -0.04 -2.13 -2.80; Si -2.19 0.12 -2.79; Si -2.34 -2.22 1.54"}, "hops": [{"top_eV": 1.97, "neighbours_at_the_top_Å": "none (the nearest is O at 2.77)", "next_site_eV": 0.39, "neighbours_there_Å": "none (the nearest is O at 3.11)", "guest_moves_Å": 11.8, "film's_largest_move_Å": 0.5, "lesser_sites_passed": 1}], "film's_bonds_changed_at_the_end": "none", "lasting_change_in_the_film_eV": 0.0}}, "cell 2": {"search": "46 pulls and 1 bands met 12 sites and 5 converged saddles, in 1,481 force calls, until nothing was left to try.", "barrier_eV": {"r²SCAN": 1.71, "r²SCAN+rVV10": 1.68, "PBEsol": 1.48, "HSE06": 1.74, "DD-PBE0": 1.78}, "r²SCAN": {"lowest_site": {"film's_bonds_changed": "none", "neighbours_Å": "none (the nearest is F at 3.20)", "guest's_Bader_charge_e": 0.15, "cell's_moment_μB": 3.0, "guest's_Hirshfeld_moment_μB": 2.44, "highest_filled_level": {"over_the_film's_valence_edge_eV": 3.67, "share_on_the_guest": 0.73}, "lowest_empty_level": {"over_the_film's_valence_edge_eV": 5.85, "share_on_the_guest": 0.67}, "film's_strain_energy_eV": 0.08, "atoms_within_3.6_Å_of_the_guest_xyz": "F 1.55 -2.28 1.62; O -1.00 -2.48 -2.03; O -0.29 3.28 0.70; O -2.30 -0.26 -2.55; O -2.08 1.95 2.13; O 3.23 1.52 0.36"}, "highest_top": {"distance_from_the_lowest_site_Å": 10.3, "film's_bonds_changed_since_then": "none", "neighbours_Å": "none (the nearest is O at 2.83)", "guest's_Bader_charge_e": 0.17, "cell's_moment_μB": 3.0, "guest's_Hirshfeld_moment_μB": 2.23, "highest_filled_level": {"over_the_film's_valence_edge_eV": 4.28, "share_on_the_guest": 0.6}, "lowest_empty_level": {"over_the_film's_valence_edge_eV": 5.75, "share_on_the_guest": 0.67}, "film's_strain_energy_eV": 0.79, "atoms_within_3.6_Å_of_the_guest_xyz": "O 1.10 1.02 2.40; O -1.37 2.04 1.69; O 1.30 -1.92 -1.95; O -1.15 -1.07 -2.61; O 2.91 0.14 -1.26; Si -0.20 -2.35 -2.30; O -3.24 0.46 0.55; O -2.54 -2.15 0.56; Si -0.15 1.95 2.77; O -0.75 -3.22 -1.07; O -1.36 1.66 -2.74"}, "hops": [{"top_eV": 1.69, "neighbours_at_the_top_Å": "none (the nearest is O at 2.95)", "next_site_eV": 0.37, "neighbours_there_Å": "none (the nearest is O at 3.24)", "guest_moves_Å": 9.0, "film's_largest_move_Å": 1.2, "lesser_sites_passed": 1}, {"top_eV": 1.71, "neighbours_at_the_top_Å": "none (the nearest is O at 2.83)", "next_site_eV": 0.0, "neighbours_there_Å": "none (the nearest is F at 3.20)", "guest_moves_Å": 5.8, "film's_largest_move_Å": 1.2}], "film's_bonds_changed_at_the_end": "none", "lasting_change_in_the_film_eV": 0.0}}, "cell 3": {"search": "178 pulls and 5 bands met 22 sites and 11 converged saddles, in 5,400 force calls, of which the last 3,656 gained little or nothing.", "barrier_eV": {"r²SCAN": 2.36, "r²SCAN+rVV10": 2.29, "PBEsol": 1.95, "HSE06": 2.46, "DD-PBE0": 2.63}, "r²SCAN": {"lowest_site": {"film's_bonds_changed": "none", "neighbours_Å": "none (the nearest is O at 3.31)", "guest's_Bader_charge_e": 0.13, "cell's_moment_μB": 3.0, "guest's_Hirshfeld_moment_μB": 2.5, "highest_filled_level": {"over_the_film's_valence_edge_eV": 3.53, "share_on_the_guest": 0.77}, "lowest_empty_level": {"over_the_film's_valence_edge_eV": 5.7, "share_on_the_guest": 0.7}, "film's_strain_energy_eV": 0.05, "atoms_within_3.6_Å_of_the_guest_xyz": "O -2.32 -1.65 1.69; O 1.96 2.50 1.02; O 2.00 -2.16 -1.78; F -0.13 -3.02 1.71; O 0.06 -1.31 -3.31; F -1.64 2.43 -2.05"}, "highest_top": {"distance_from_the_lowest_site_Å": 8.8, "film's_bonds_changed_since_then": "none", "neighbours_Å": "none (the nearest is F at 2.81)", "guest's_Bader_charge_e": 0.21, "cell's_moment_μB": 3.0, "guest's_Hirshfeld_moment_μB": 2.16, "highest_filled_level": {"over_the_film's_valence_edge_eV": 4.1, "share_on_the_guest": 0.6}, "lowest_empty_level": {"over_the_film's_valence_edge_eV": 5.47, "share_on_the_guest": 0.63}, "film's_strain_energy_eV": 1.2, "atoms_within_3.6_Å_of_the_guest_xyz": "F -1.15 -0.36 2.54; O 1.00 -1.69 -2.14; F -1.06 0.63 -2.69; O 2.27 1.91 0.48; O 0.34 2.07 2.28; O -1.42 -2.58 -1.11; O -3.03 -1.11 0.41; O 2.89 0.17 -1.50; Si -0.51 0.99 3.11; Si 1.39 2.88 1.40; Si -0.28 -2.70 -2.26; Si 2.59 -1.35 -2.03; O -3.27 0.89 -1.22"}, "hops": [{"top_eV": 2.07, "neighbours_at_the_top_Å": "none (the nearest is O at 2.88)", "next_site_eV": 1.85, "neighbours_there_Å": "none (the nearest is F at 2.83)", "guest_moves_Å": 5.9, "film's_largest_move_Å": 1.1, "lesser_sites_passed": 1}, {"top_eV": 2.36, "neighbours_at_the_top_Å": "none (the nearest is F at 2.81)", "next_site_eV": 0.28, "neighbours_there_Å": "none (the nearest is F at 3.03)", "guest_moves_Å": 5.6, "film's_largest_move_Å": 1.1, "lesser_sites_passed": 2}], "film's_bonds_changed_at_the_end": "none", "lasting_change_in_the_film_eV": 0.0}}}, "doubts": ["Some of these results are doubtful; see the notes after them."], "notes_on_the_results": {"doubts": ["At the highest top in cell 1, in PBEsol, much of the spin lies in the film, away from the guest.", "At the highest top in cell 2, in PBEsol, much of the spin lies in the film, away from the guest.", "At the highest top in cell 3, in r²SCAN, r²SCAN+rVV10, PBEsol and HSE06, much of the spin lies in the film, away from the guest."]}, "run_times": ["further relaxations at one charge, in r²SCAN at the searches' cutoff, in our DFT code, 3 runs (113 atoms): 142 to 191 s each on one H100.", "a stretch of the search for hops, in r²SCAN at the searches' cutoff, in our DFT code, 3 runs (113 atoms): 322 to 1,181 s each on one H100.", "single points in r²SCAN, with the search for lower states, in our DFT code, 7 runs (112 to 113 atoms): 44 to 1,246 s each on 8 vCPUs (AMD EPYC, Intel Xeon).", "single points in r²SCAN, then r²SCAN+rVV10, then PBEsol, with the search for lower states, in our DFT code, 7 runs (113 atoms): 243 to 1,613 s each on 8 vCPUs (AMD EPYC, Intel Xeon).", "single points in HSE06, then DD-PBE0, with the search for lower states, in our DFT code, 7 runs (113 atoms): 28 to 44 s each on one H100.", "relaxations of the film with the guest taken out, in r²SCAN at the searches' cutoff, in our DFT code, 3 runs (112 atoms): 129 to 413 s each on 4 vCPUs (AMD EPYC, Intel Xeon)."]}